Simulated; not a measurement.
{"material": "amorphous SiO₂/largely crystalline HfO₂ with an oxide layer of 75% Ba and 25% Ta", "family": "dipole layers between amorphous silica and largely crystalline hafnia", "design": {"dopant": "Ta", "codopant": "Ba", "share": 75}, "added_cations_1e14_per_cm2": {"Ba": 5.44, "Ta": 1.81}, "method": "Learned potentials made this structure. NEP89 quenched the two films, and PET-MAD relaxed them, and then, with every mass set to 25 u, melted the middle of the stack at 5000 K, held it at 3200 K for 4.5 ps, cooled it to 1400 K in 9 ps and then to 100 K, and relaxed it. r²SCAN at 500 eV (PAW, Γ point, dipole correction) then relaxed it for up to 12 steps, towards 0.12 eV/Å. Atoms tagged 0 stayed where the potentials put them, and those tagged 2 moved as one body. The undoped stacks' and crystalline oxides' values were calculated beforehand in the DFT code, with the same PAW files. A threshold shift is the vacuum step of a blank, which is the same stack with a layer of HfO₂, less this stack's.", "check_against_measurements": "This method missed its check: for six elements, differences between mean shifts were 0.32 V off, where 0.25 was allowed and predicting no change gives 0.44. That supports a large change's direction, and not its size. The other quantities are unchecked. No measured shift was compared for Ba.", "limits": "There is no silicon channel, gate metal or fixed charge, and the layer was put at the interface by hand. The potentials have no explicit long-range electrostatics. PET-MAD's energies favour large dipoles more than r²SCAN's do, so it probably exaggerates differences between layers. The slab's free faces can set its gap. The melt's height is fixed by an assumed volume for each oxide, which the added thickness mostly repeats.", "note": "This is one small glass. Its step scatters from glass to glass by 0.6 to 1.2 V, depending on the layer, so only the mean of many is a prediction. A state's shares are as the DFT code divides it among the atoms, and another division would give other shares.", "zero_of_the_shifts": "The blank only adds HfO₂ to HfO₂, which should shift nothing, yet its vacuum step lies 0.26 ± 0.05 V from that of the stack with no layer, for an unknown cause. So the zero of these shifts is unsure by about that much, and those from the blank were mostly more negative than the measured ones.", "threshold_shift_of_all_cells_V": {"mean": -1.09, "standard_error": 0.079, "cells": 127, "mean_from_the_stack_with_no_layer": -0.825}, "r2SCAN": {"vacuum_step_hafnia_less_silica_eV": -0.583, "slab_gap_eV": 3.96, "highest_filled_state_shares": {"O": 0.95, "Si": 0.0, "Hf": 0.04, "Ba": 0.0, "Ta": 0.0}, "lowest_empty_state_shares": {"O": 0.41, "Si": 0.0, "Hf": 0.59, "Ba": 0.0, "Ta": 0.0}, "threshold_shift_V": -0.987, "largest_force_left_eV_per_angstrom": 0.097, "dopants": {"Ba": {"effective_coordination_number": 4.96, "oxygen_bond_angstrom": 2.665, "share_of_its_oxygens_on_Si": 0.52, "share_of_its_oxygens_on_Hf": 0.38}, "Ta": {"effective_coordination_number": 4.24, "oxygen_bond_angstrom": 1.901, "share_of_its_oxygens_on_Si": 0.22, "share_of_its_oxygens_on_Hf": 0.56}}, "Si_O_Si_bridges": 43, "oxygens_on_one_Si": 9, "O_O_bonds": 0}, "structure_from_the_learned_potentials": {"cell_angstrom": [10.5, 10.5, 30.0], "elements": "O Si Si O O Si Si O O Si O O O O O O Si Si O O O O O Si O O O O O Si O O Si Si Si O O O O O Si O Si O O Si O Si O O O O O O Si Si Si O Si O Si O O O O O Si Si Si O O O O O O O Hf O O Hf Hf O Hf O Hf O O Hf O O O Hf O O Hf O Hf O O Hf O O O O Hf O O O Hf Hf O O O Hf O Hf O Hf O O O Hf O Hf O Hf O O O Hf O O Hf O O Hf O Hf O O O Hf O O O Ba Ba O Ba O Ba O Ba Ba O Ta Ta O O O O O O", "tags": "0111011010010010000011001111000001011000110100110100011000110100110110001221211212112121121222211112112222122112222121112112211212111221221121221111111111111111111", "positions_angstrom": [[3.617, 1.126, 7.529], [2.674, 10.256, 13.707], [9.038, 1.111, 12.135], [7.257, 0.608, 9.765], [2.63, 7.328, 5.703], [7.179, 6.246, 11.972], [3.57, 1.701, 11.492], [6.095, 4.151, 5.94], [7.56, 7.787, 12.493], [1.507, 3.139, 6.325], [9.418, 0.23, 6.156], [2.062, 8.217, 10.235], [2.141, 4.634, 6.086], [0.182, 6.115, 6.148], [6.204, 2.94, 10.295], [10.441, 2.784, 5.993], [6.279, 2.517, 6.13], [1.749, 6.162, 6.479], [7.219, 9.412, 7.008], [8.988, 1.961, 8.079], [5.07, 1.909, 14.624], [9.847, 2.057, 13.09], [2.459, 2.173, 5.429], [8.832, 9.543, 7.109], [6.835, 5.346, 13.23], [4.41, 8.382, 11.234], [9.504, 8.085, 10.775], [2.751, 6.586, 12.393], [9.32, 8.074, 6.713], [2.61, 7.685, 8.798], [4.846, 8.746, 6.47], [6.202, 2.205, 7.729], [6.778, 5.261, 6.93], [9.039, 8.431, 12.278], [9.443, 6.507, 7.084], [9.603, 1.287, 10.581], [2.638, 0.841, 12.49], [1.699, 2.822, 7.92], [9.465, 6.393, 8.716], [7.808, 2.2, 5.678], [2.878, 8.04, 11.643], [5.954, 6.36, 10.886], [3.26, 8.761, 6.246], [0.521, 5.928, 10.941], [5.09, 1.649, 5.413], [9.194, 1.832, 6.455], [2.799, 1.628, 10.013], [5.486, 0.409, 14.508], [9.324, 9.931, 8.608], [8.455, 5.701, 11.103], [3.969, 6.852, 9.112], [2.619, 8.9, 7.724], [6.53, 4.688, 8.43], [2.175, 8.898, 12.856], [6.459, 1.462, 10.9], [3.077, 2.262, 8.556], [6.088, 8.315, 7.376], [6.265, 6.781, 6.885], [9.683, 6.504, 10.331], [4.243, 9.938, 14.116], [3.602, 1.123, 5.898], [5.011, 0.915, 11.351], [8.343, 5.433, 6.586], [1.749, 6.509, 8.086], [9.104, 10.028, 12.554], [10.029, 7.737, 13.387], [5.746, 3.326, 8.807], [8.792, 0.825, 9.242], [5.143, 7.472, 10.077], [5.972, 8.356, 9.008], [3.092, 10.142, 5.396], [4.138, 3.494, 8.656], [0.39, 1.288, 18.555], [0.315, 7.908, 22.581], [0.364, 9.66, 24.536], [7.987, 1.486, 18.451], [1.729, 9.658, 23.061], [6.686, 8.14, 18.696], [7.016, 6.179, 21.021], [6.978, 2.651, 23.079], [10.378, 7.846, 20.468], [5.567, 0.906, 22.591], [6.239, 2.627, 18.87], [1.651, 2.677, 21.008], [9.57, 4.402, 24.171], [6.568, 9.654, 20.958], [8.422, 9.656, 24.601], [1.028, 6.04, 17.065], [5.398, 5.576, 16.254], [8.089, 4.401, 22.792], [2.64, 4.643, 16.571], [6.978, 6.152, 23.079], [3.165, 9.656, 24.595], [8.424, 6.155, 24.601], [1.729, 2.657, 23.058], [7.851, 4.046, 18.429], [2.841, 7.487, 19.774], [1.445, 9.315, 20.844], [3.532, 6.762, 18.083], [6.981, 9.653, 23.074], [9.702, 3.284, 20.24], [4.155, 8.942, 20.148], [5.608, 2.651, 24.551], [5.563, 4.401, 22.593], [1.728, 6.158, 23.06], [2.844, 7.908, 22.777], [9.768, 2.539, 16.214], [8.093, 7.903, 22.787], [9.568, 7.904, 24.171], [4.302, 4.39, 20.735], [4.265, 6.454, 20.775], [5.564, 7.897, 22.592], [8.423, 2.651, 24.604], [9.57, 0.905, 24.17], [5.609, 6.15, 24.552], [1.119, 0.832, 20.288], [0.313, 4.407, 22.579], [4.708, 0.412, 20.492], [9.244, 9.364, 20.065], [2.895, 0.677, 19.555], [0.365, 2.657, 24.536], [8.118, 4.568, 20.345], [4.671, 2.449, 20.362], [4.311, 4.405, 24.173], [5.608, 9.654, 24.542], [0.842, 4.481, 20.256], [9.817, 6.05, 16.227], [2.847, 0.906, 22.775], [0.43, 4.44, 18.255], [4.312, 7.904, 24.173], [2.793, 4.512, 19.48], [8.55, 9.41, 17.214], [9.533, 2.777, 18.112], [2.842, 4.41, 22.777], [0.364, 6.155, 24.537], [7.733, 9.945, 18.852], [0.318, 0.911, 22.579], [4.313, 0.904, 24.171], [5.758, 0.575, 18.865], [7.052, 2.951, 20.885], [8.095, 0.904, 22.784], [5.873, 7.776, 20.44], [3.166, 2.657, 24.588], [3.166, 6.158, 24.592], [6.816, 10.196, 14.865], [0.925, 3.529, 11.352], [4.514, 4.43, 13.932], [0.951, 7.413, 18.708], [8.914, 4.151, 14.541], [4.808, 3.057, 17.467], [2.59, 1.804, 17.003], [7.445, 1.524, 12.175], [9.64, 0.148, 15.349], [7.419, 7.386, 16.285], [5.498, 4.736, 19.202], [1.149, 6.679, 13.549], [4.261, 4.988, 17.54], [1.799, 0.14, 14.957], [1.596, 6.338, 21.001], [9.657, 5.956, 20.392], [0.733, 4.93, 13.629], [3.531, 3.216, 11.928], [1.743, 6.975, 15.244]]}, "structure_after_r2SCAN": {"cell_angstrom": [10.5, 10.5, 30.0], "elements": "O Si Si O O Si Si O O Si O O O O O O Si Si O O O O O Si O O O O O Si O O Si Si Si O O O O O Si O Si O O Si O Si O O O O O O Si Si Si O Si O Si O O O O O Si Si Si O O O O O O O Hf O O Hf Hf O Hf O Hf O O Hf O O O Hf O O Hf O Hf O O Hf O O O O Hf O O O Hf Hf O O O Hf O Hf O Hf O O O Hf O Hf O Hf O O O Hf O O Hf O O Hf O Hf O O O Hf O O O Ba Ba O Ba O Ba O Ba Ba O Ta Ta O O O O O O", "tags": "0111011010010010000011001111000001011000110100110100011000110100110110001221211212112121121222211112112222122112222121112112211212111221221121221111111111111111111", "positions_angstrom": [[3.617, 1.126, 7.529], [2.678, 10.33, 13.687], [9.092, 1.107, 12.098], [7.267, 0.609, 9.762], [2.63, 7.328, 5.703], [7.144, 6.272, 11.956], [3.602, 1.728, 11.453], [6.095, 4.151, 5.94], [7.502, 7.83, 12.422], [1.507, 3.139, 6.325], [9.418, 0.23, 6.156], [2.066, 8.225, 10.228], [2.141, 4.634, 6.086], [0.182, 6.115, 6.148], [6.231, 2.953, 10.286], [10.441, 2.784, 5.993], [6.279, 2.517, 6.13], [1.749, 6.162, 6.479], [7.219, 9.412, 7.008], [8.988, 1.961, 8.079], [5.397, 2.011, 14.249], [9.963, 2.023, 13.016], [2.459, 2.173, 5.429], [8.832, 9.543, 7.109], [6.788, 5.416, 13.241], [4.418, 8.38, 11.231], [9.444, 8.105, 10.709], [2.722, 6.613, 12.381], [9.32, 8.074, 6.713], [2.61, 7.685, 8.798], [4.846, 8.746, 6.47], [6.202, 2.205, 7.729], [6.778, 5.261, 6.93], [8.995, 8.443, 12.219], [9.443, 6.507, 7.084], [9.644, 1.275, 10.541], [2.662, 0.967, 12.514], [1.699, 2.822, 7.92], [9.465, 6.393, 8.716], [7.808, 2.2, 5.678], [2.878, 8.069, 11.647], [5.934, 6.335, 10.856], [3.26, 8.761, 6.246], [0.485, 5.973, 10.995], [5.09, 1.649, 5.413], [9.194, 1.832, 6.455], [2.814, 1.577, 9.987], [5.592, 0.466, 14.353], [9.324, 9.931, 8.608], [8.427, 5.714, 11.103], [3.969, 6.852, 9.112], [2.619, 8.9, 7.724], [6.53, 4.688, 8.43], [2.222, 8.995, 12.807], [6.49, 1.48, 10.899], [3.077, 2.262, 8.556], [6.088, 8.315, 7.376], [6.265, 6.781, 6.885], [9.654, 6.52, 10.332], [4.25, 10.082, 14.12], [3.602, 1.123, 5.898], [5.038, 0.927, 11.327], [8.343, 5.433, 6.586], [1.749, 6.509, 8.086], [9.088, 10.029, 12.504], [9.976, 7.72, 13.3], [5.746, 3.326, 8.807], [8.796, 0.821, 9.234], [5.137, 7.474, 10.074], [5.972, 8.356, 9.008], [3.092, 10.142, 5.396], [4.138, 3.494, 8.656], [-0.002, 1.036, 18.378], [-0.042, 7.675, 22.351], [0.007, 9.426, 24.306], [7.636, 1.26, 18.143], [1.373, 9.424, 22.831], [6.372, 7.946, 18.476], [6.648, 5.966, 20.797], [6.622, 2.418, 22.85], [10.006, 7.618, 20.252], [5.21, 0.672, 22.361], [5.902, 2.402, 18.61], [1.261, 2.431, 20.781], [9.214, 4.168, 23.942], [6.243, 9.429, 20.733], [8.066, 9.422, 24.371], [0.794, 5.867, 16.893], [5.114, 5.529, 16.132], [7.733, 4.167, 22.563], [2.377, 4.47, 16.351], [6.622, 5.918, 22.849], [2.808, 9.422, 24.365], [8.068, 5.922, 24.371], [1.373, 2.423, 22.828], [7.513, 3.827, 18.181], [2.461, 7.334, 19.607], [1.131, 9.035, 20.615], [3.094, 6.548, 17.896], [6.625, 9.42, 22.845], [9.336, 3.084, 20.002], [3.83, 8.747, 19.887], [5.252, 2.418, 24.322], [5.206, 4.167, 22.363], [1.372, 5.924, 22.831], [2.488, 7.675, 22.547], [9.601, 2.345, 16.049], [7.736, 7.67, 22.558], [9.212, 7.67, 23.941], [3.98, 4.178, 20.521], [3.898, 6.25, 20.532], [5.208, 7.663, 22.362], [8.066, 2.417, 24.375], [9.214, 0.671, 23.94], [5.252, 5.916, 24.322], [0.74, 0.567, 20.093], [-0.044, 4.173, 22.35], [4.358, 0.212, 20.265], [8.946, 9.22, 19.913], [2.522, 0.458, 19.376], [0.009, 2.424, 24.307], [7.746, 4.365, 20.098], [4.318, 2.239, 20.088], [3.955, 4.172, 23.943], [5.251, 9.42, 24.312], [0.499, 4.252, 20.034], [9.619, 5.908, 15.989], [2.49, 0.672, 22.545], [0.131, 4.225, 18.033], [3.955, 7.671, 23.943], [2.465, 4.245, 19.276], [8.347, 9.162, 17.098], [9.187, 2.562, 17.918], [2.486, 4.176, 22.547], [0.008, 5.922, 24.308], [7.429, 9.735, 18.666], [-0.039, 0.678, 22.349], [3.956, 0.67, 23.942], [5.432, 0.358, 18.652], [6.698, 2.731, 20.633], [7.739, 0.67, 22.555], [5.522, 7.569, 20.204], [2.809, 2.423, 24.358], [2.809, 5.925, 24.362], [6.862, 10.151, 14.711], [0.937, 3.499, 11.28], [4.444, 4.424, 13.823], [0.587, 7.232, 18.51], [8.79, 3.962, 14.37], [4.52, 2.914, 17.194], [2.165, 1.801, 16.947], [7.519, 1.589, 12.136], [9.578, -0.084, 15.337], [7.198, 7.244, 16.021], [5.182, 4.542, 18.996], [1.048, 6.574, 13.434], [3.968, 4.853, 17.359], [1.747, 0.154, 14.91], [1.233, 6.111, 20.772], [9.292, 5.737, 20.151], [0.672, 4.82, 13.524], [3.559, 3.274, 11.762], [1.583, 6.887, 15.141]]}, "run_times": ["melt and quench of 2 cells with the learned potential PET-MAD, 64 runs (163 atoms): 2,052 to 5,131 s each on 4 vCPUs (AMD EPYC, Intel Xeon).", "r²SCAN relaxation, 128 runs (163 atoms): 124 to 1,197 s each on 16 vCPUs (AMD EPYC, Intel Xeon).", "HSE06 single point, 4 runs (163 atoms): 412 to 1,347 s each on 16 vCPUs (AMD EPYC, Intel Xeon)."]}